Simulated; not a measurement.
{"formula": "Sr2AgMoO6", "space_group": "P2_1/c", "property": "orbital make-up of the electronic states", "method": {"name": "r²SCAN, with Löwdin's projections of the states", "program": "our DFT code", "known_error": "In our tests on 61 crystals, our DFT code and VASP agreed within 0.05 eV on a centre and 1 point on a share nine times in ten, but another choice of orbitals often changes a share by 10 to 60% of itself, and typically moves a centre by 0.1 eV, or by 0.3 for an early metal's d and 0.7 for a metal's p."}, "notes": ["Our DFT code projects the states on free atoms' orbitals, made orthogonal by Löwdin's method, and our own script averages over energy, so counts and shares are approximate.", "A shell's centre is the mean energy of the middle 80% of its filled states, over all its element's atoms, and its marks are the means around their 10% and 90% points. Its count includes its share of the bonds, so a formally empty shell has one too.", "What a shell has below the lowest energy that is counted, as in the 2s bands of N, O and F, is left out, so its count can be short.", "Energies are from the valence-band top, and states are counted down to −12 eV. A shell may have gaps between its marks, so its centre is a mean and needn't be a level. Weight in a distant band can pull a mark far out, and the centre too.", "The shares of the highest filled and the lowest empty state are means over any states that are degenerate with them. Those within 0.3 eV can differ, since a flatter band nearby can outweigh that state.", "The rest of the states lies in shells that aren't named, such as most elements' outer s, or in no orbital, as between the atoms. Most metals' empty p shells aren't projected on, so their neighbours' counts and shares take in part of that weight.", "The empty d shell of Sr is projected on for the shares, and not for the counts.", "The d shell of Sr is wide enough to take in part of the neighbours' states, so its weight in the filled states can be too high.", "The remaining notes are on the crystal's structure and ground state.", "r²SCAN can choose the wrong magnetic order, or give one to a crystal that really has none."], "caution": "The crystal's structure or ground state is in some doubt; see the notes after the results.", "values": {"filled_shells": {"Ag 4d": {"electrons_per_atom": 9.4, "centre_eV": -3.25, "lower_mark_eV": -5.1, "upper_mark_eV": -0.9}, "Mo 4d": {"electrons_per_atom": 3.4, "centre_eV": -4.74, "lower_mark_eV": -5.7, "upper_mark_eV": -3.0}, "O 2p": {"electrons_per_atom": 5.0, "centre_eV": -2.7, "lower_mark_eV": -5.1, "upper_mark_eV": -0.9}}, "shares_within_0.3_eV_of_the_valence_band_top_percent": {"O 2p": 63, "Ag 4d": 31, "Mo 4d": 1, "Sr 4d": 1, "the rest": 4}, "shares_within_0.3_eV_of_the_conduction_band_bottom_percent": {"O 2p": 50, "Ag 4d": 39, "Mo 4d": 5, "Sr 4d": 1, "the rest": 6}, "shares_of_the_highest_filled_state_percent": {"O 2p": 63, "Ag 4d": 32, "Sr 4d": 1, "Mo 4d": 1, "the rest": 3}, "shares_of_the_lowest_empty_state_percent": {"O 2p": 44, "Ag 4d": 39, "Mo 4d": 9, "Sr 4d": 1, "the rest": 8}}, "structure": {"cell": {"a": 5.785, "b": 5.99, "c": 9.704, "beta": 126.38}, "sites": [["Ag", "2a", 0, 0, 0], ["Sr", "4e", 0.2399, 0.0531, 0.749], ["Mo", "2d", 0.5, 0, 0.5], ["O", "4e", 0.1905, 0.1763, 0.4604], ["O", "4e", 0.2792, 0.7359, 0.4515], ["O", "4e", 0.3463, 0.0309, 0.2606]], "relaxed_in": "r²SCAN", "starting_structure": "a calculated one from the Alexandria database"}, "ground_state": {"method": "r²SCAN", "program": "our DFT code", "energy_above_hull_meV_per_atom": 90, "magnetic_order": "antiferromagnetic"}, "notes_on_the_results": {"notes": ["The remaining notes are on the crystal's structure and ground state.", "Without a U, the gap in r²SCAN of a compound with moments on an open d shell can be several times too narrow."]}, "run_times": {"this_property": ["Our DFT code, r²SCAN single point with density of states, 2 runs (40 atoms, 80 k-points, 360-point k-mesh for the density of states, spin-polarised): 3.0 to 3.6 min each on 16 vCPUs (AMD EPYC).", "Of these, the runs added for the analysis of the shells (methods run: r²SCAN) used 48 vCPU-minutes.", "Of these, the runs added for the analysis of the band edges (methods run: r²SCAN) used 57 vCPU-minutes.", "A calculation may also rest on runs that weren't added for it."]}}